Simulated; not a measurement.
{"material": "P-3m1 NiTe₂(0001) on Pm-3m PrMg(110)", "family": "joints between two conductors", "design": {"substrate": "PrMg", "film": "NiTe2", "fit": 1}, "method": "One abrupt interface between two stoichiometric slabs in vacuum, at 0 K, with the film strained to the substrate. Indices are on the axes of each space group's standard setting. Each crystal was relaxed beforehand in r²SCAN+rVV10 in VASP. The learned potential PET-MAD ranked its faces and endings, and with D3 chose the arrangement, and but for magnetic metals and some other magnets set the film's thinning and inner displacements and each slab's far face, which DFT holds as they are. r²SCAN+rVV10 in our DFT code (PAW, 480 eV, dipole correction) relaxed up to 6 Å on each side of the interface, and the same atoms of each slab alone, for up to three pairs of endings. The values are those of the pair with the highest work of separation less the cost of its two cuts, which is the potential's less what the bare slabs gain in DFT.", "check_against_measurements": {"summary": "The works were compared with published values for 30 pairs. The 6 pairs of solid elements, whose values rest on estimated surface energies, were 0.27 J/m² off (root mean square), but the 24 of a metal on a carbide, nitride or boride, mostly measured as liquid drops and then raised by 28% (the median by which the solid metals' calculated surface energies exceed their liquids' measured surface tensions), were 1.3 J/m² too high on average, and their differences hardly beat predicting none (1.15 against 1.26 J/m²). The work functions of 41 faces, nearly all of elements, were 0.31 eV off, and 0.11 eV too low on average. Works between other compounds, and the distance, are unchecked. About a fifth of the library was added after this comparison: most of its magnets, ordered alloys and semimetals, every crystal of over 24 atoms, and those with Pr, Nd or a noble gas.", "properties": {"work of separation": {"bar": "missed, with an error in a change of 1.18 J/m², against a bar of 0.45 and 1.44 for predicting no change", "least_change_taken_as_resolved": "1.45 J/m²"}, "contact potential": {"bar": "missed, with an error in a change of 0.41 eV, against a bar of 0.30 and 0.82 for predicting no change", "least_change_taken_as_resolved": "0.45 eV"}}}, "warnings": ["The 4f electrons of Pr are held in the core, as for a trivalent atom, by pslibrary's PAW files with an added f projector that was set by agreement with VASP.", "Nothing tests how far the two crystals would react in time, or whether this interface could be grown. Other faces, endings or oxygen contents can give very different values."], "substrate": {"formula": "PrMg", "space_group": "Pm-3m", "lattice_lengths_A": [3.909, 3.909, 3.909], "face": "(110)", "cells_in_the_ending": 1, "outer_planes_before_relaxing": "PrMg, PrMg at 2.8 Å", "on_the_relaxed_bare_face": "each element's outermost atom lies at a depth of 0.0 Å for Mg and 0.0 Å for Pr", "bare_work_function_eV": 3.43}, "film": {"formula": "NiTe2", "space_group": "P-3m1", "lattice_lengths_A": [3.849, 3.849, 5.288], "face": "(0001)", "cells_in_the_ending": 1, "outer_planes_before_relaxing": "Te, Ni at 1.3 Å, Te at 2.6 Å", "on_the_relaxed_bare_face": "each element's outermost atom lies at a depth of 0.0 Å for Te and 1.3 Å for Ni", "note": "The lattice lengths are the unstrained crystal's, and the bare levels the strained film's.", "bare_work_function_eV": 4.68}, "fit": "10 cells of NiTe₂(0001) on 6 of PrMg(110), with [1-100] along [1-11], in 129.7 Å² and 150 atoms; the film is strained by +1.6% and −0.5% in the plane and −0.7% along its normal", "values": {"work_of_separation_J_per_m2": 1.9, "shortest_distance_across_A": 2.82, "contact_potential_eV": 1.26}, "standard_errors": {}, "definitions": {"work_of_separation_J_per_m2": "The energy to part the interface into two relaxed slabs, with the film still strained.", "shortest_distance_across_A": "The shortest distance between an atom of the substrate and one of the film.", "contact_potential_eV": "The film's work function less the substrate's, on the bare faces that join."}, "search": ["the learned potential PET-MAD, with D3's dispersion, relaxed 32 placings, and has a work of separation of 1.91 J/m² for this one", "PrMg ends, before relaxing and in one cell of its face, in PrMg, PrMg at 2.8 Å", "NiTe₂ ends, before relaxing and in one cell of its face, in Te, Ni at 1.3 Å, Te at 2.6 Å", "the potential has no spin, and was given La in place of Pr"], "other_endings": [], "bonding": "shortest distance across 2.82 Å (Te–Mg, the film's atom first); contacts within 1.17 times their covalent radii and 0.7 Å of both atoms' shortest: Te–Mg 9.3 per nm² at 2.82–3.26 Å, Te–Pr 12.3 per nm² at 2.96–3.34 Å, Ni–Pr 1.5 per nm² at 3.62–3.65 Å", "structure": {"cell_A": [[3.909, 5.529, 0.0], [-15.638, 11.058, 0.0], [0.0, 0.0, 40.32]], "symbols": "Pr Mg Pr Mg Pr Mg Pr Mg Pr Mg Pr Mg Pr Mg Pr Mg Pr Mg Pr Mg Pr Mg Pr Mg Pr Mg Pr Mg Pr Mg Pr Mg Pr Mg Pr Mg Pr Mg Pr Mg Pr Mg Pr Mg Pr Mg Pr Mg Pr Mg Pr Mg Pr Mg Pr Mg Pr Mg Pr Mg Te Ni Te Te Ni Te Te Ni Te Te Ni Te Te Ni Te Te Ni Te Te Ni Te Te Ni Te Te Ni Te Te Ni Te Te Ni Te Te Ni Te Te Ni Te Te Ni Te Te Ni Te Te Ni Te Te Ni Te Te Ni Te Te Ni Te Te Ni Te Te Ni Te Te Ni Te Te Ni Te Te Ni Te Te Ni Te Te Ni Te Te Ni Te Te Ni Te Te Ni Te Te Ni Te", "substrate_atoms": 60, "positions_from_the_learned_potential_A": [[-11.73, 11.05, 6.74], [-9.78, 13.81, 6.76], [-11.73, 13.82, 9.49], [-9.77, 11.06, 9.46], [-11.73, 11.06, 12.29], [-9.77, 13.82, 12.29], [-12.0, 13.81, 15.04], [-9.7, 11.34, 15.15], [-11.98, 11.56, 18.0], [-9.63, 13.79, 17.44], [-3.91, 11.05, 6.74], [-5.87, 8.29, 6.76], [-7.82, 8.3, 9.49], [-5.86, 5.53, 9.46], [-7.82, 5.53, 12.29], [-5.86, 8.29, 12.29], [-8.0, 8.24, 15.18], [-5.88, 5.6, 15.43], [-4.38, 11.22, 18.28], [-5.66, 8.02, 17.92], [-7.82, 11.05, 6.74], [-9.78, 8.29, 6.76], [-11.73, 8.3, 9.49], [-5.86, 11.06, 9.46], [-7.82, 11.06, 12.29], [-9.77, 8.29, 12.29], [-11.62, 8.54, 14.95], [-6.13, 11.04, 15.29], [-8.43, 10.12, 18.01], [-10.72, 7.83, 17.91], [-3.91, 5.52, 6.74], [-1.96, 8.29, 6.76], [-3.91, 8.3, 9.49], [-1.95, 5.53, 9.46], [-3.91, 5.53, 12.29], [-1.95, 8.29, 12.29], [-3.92, 8.33, 15.08], [-1.89, 5.47, 15.13], [-3.36, 5.44, 18.13], [-2.17, 8.71, 17.92], [-11.73, 16.58, 6.74], [-13.68, 13.81, 6.76], [-0.0, 2.77, 9.49], [-13.68, 11.06, 9.46], [-0.0, 0.0, 12.29], [-13.68, 13.82, 12.29], [0.33, 2.98, 14.94], [-13.86, 10.97, 15.15], [-11.78, 16.19, 18.05], [1.41, 2.92, 17.96], [-0.0, 5.52, 6.74], [-1.96, 2.76, 6.76], [-3.91, 2.77, 9.49], [1.96, 5.53, 9.46], [-0.0, 5.53, 12.29], [-1.95, 2.76, 12.29], [-0.12, 8.34, 15.07], [2.13, 5.86, 15.14], [0.24, 6.28, 17.99], [-1.47, 2.97, 17.36], [-7.07, 5.75, 33.58], [-2.26, 9.23, 32.26], [-4.88, 5.54, 31.0], [-7.11, 5.7, 28.28], [-2.29, 9.19, 26.98], [-4.9, 5.5, 25.69], [-7.14, 5.6, 23.15], [-2.42, 9.06, 21.85], [-5.61, 5.41, 20.07], [-10.2, 7.96, 33.58], [-5.39, 11.45, 32.26], [-8.0, 7.75, 31.0], [-10.24, 7.91, 28.28], [-5.42, 11.41, 26.98], [-8.03, 7.71, 25.69], [-10.22, 7.91, 23.13], [-5.39, 11.39, 21.8], [-7.97, 7.86, 20.47], [-6.68, 9.62, 33.58], [-5.78, 7.58, 32.26], [-4.48, 9.41, 31.0], [-6.72, 9.57, 28.28], [-5.81, 7.54, 26.98], [-4.51, 9.37, 25.69], [-6.78, 9.63, 23.16], [-5.92, 7.47, 21.93], [-4.64, 9.18, 20.62], [-13.33, 10.17, 33.58], [-8.51, 13.66, 32.26], [-11.13, 9.96, 31.0], [-13.37, 10.12, 28.28], [-8.55, 13.62, 26.98], [-11.16, 9.92, 25.69], [-13.39, 10.13, 22.94], [-8.51, 13.65, 21.7], [-11.02, 9.86, 20.33], [-9.81, 11.83, 33.58], [-8.91, 9.79, 32.26], [-7.61, 11.62, 31.0], [-9.85, 11.78, 28.28], [-8.94, 9.75, 26.98], [-7.64, 11.58, 25.69], [-9.86, 11.83, 22.96], [-8.92, 9.79, 21.77], [-7.42, 11.75, 20.34], [-0.82, 1.32, 33.58], [-11.64, 15.87, 32.26], [-14.26, 12.17, 31.0], [-0.86, 1.27, 28.28], [-11.68, 15.83, 26.98], [-14.29, 12.14, 25.69], [-0.96, 1.22, 22.95], [-11.71, 15.78, 21.6], [-14.26, 12.17, 20.33], [-12.94, 14.04, 33.58], [-12.03, 12.0, 32.26], [-10.74, 13.83, 31.0], [-12.98, 13.99, 28.28], [-12.07, 11.96, 26.98], [-10.77, 13.79, 25.69], [-12.91, 13.95, 23.02], [-12.04, 11.96, 21.6], [-10.7, 13.79, 20.14], [-3.95, 3.54, 33.58], [0.87, 7.02, 32.26], [-1.75, 3.33, 31.0], [-3.98, 3.49, 28.28], [0.83, 6.98, 26.98], [-1.78, 3.29, 25.69], [-4.05, 3.4, 22.96], [0.7, 6.87, 21.62], [-1.98, 3.2, 20.15], [-0.43, 5.19, 33.58], [0.48, 3.15, 32.26], [1.77, 4.98, 31.0], [-0.46, 5.15, 28.28], [0.44, 3.11, 26.98], [1.74, 4.95, 25.69], [-0.51, 5.03, 23.04], [0.4, 3.03, 21.74], [1.65, 4.8, 20.35], [-3.55, 7.41, 33.58], [-2.65, 5.36, 32.26], [-1.36, 7.2, 31.0], [-3.59, 7.36, 28.28], [-2.69, 5.32, 26.98], [-1.39, 7.16, 25.69], [-3.7, 7.1, 23.12], [-2.73, 5.17, 21.74], [-1.66, 7.06, 20.41]], "relaxed_positions_A": [[-11.73, 11.05, 6.74], [-9.78, 13.81, 6.76], [-11.73, 13.82, 9.49], [-9.77, 11.06, 9.46], [-11.73, 11.06, 12.29], [-9.77, 13.82, 12.29], [-11.8, 13.84, 14.98], [-9.76, 11.23, 15.07], [-11.91, 11.44, 18.0], [-9.5, 13.66, 17.55], [-3.91, 11.05, 6.74], [-5.87, 8.29, 6.76], [-7.82, 8.3, 9.49], [-5.86, 5.53, 9.46], [-7.82, 5.53, 12.29], [-5.86, 8.29, 12.29], [-7.84, 8.25, 15.02], [-5.84, 5.55, 15.41], [-4.33, 11.17, 18.12], [-5.62, 7.93, 17.99], [-7.82, 11.05, 6.74], [-9.78, 8.29, 6.76], [-11.73, 8.3, 9.49], [-5.86, 11.06, 9.46], [-7.82, 11.06, 12.29], [-9.77, 8.29, 12.29], [-11.67, 8.47, 14.96], [-6.01, 11.1, 15.13], [-8.14, 10.34, 17.8], [-10.47, 8.06, 17.95], [-3.91, 5.52, 6.74], [-1.96, 8.29, 6.76], [-3.91, 8.3, 9.49], [-1.95, 5.53, 9.46], [-3.91, 5.53, 12.29], [-1.95, 8.29, 12.29], [-3.97, 8.35, 15.1], [-1.91, 5.57, 15.09], [-3.3, 5.35, 18.12], [-2.06, 8.63, 17.84], [-11.73, 16.58, 6.74], [-13.68, 13.81, 6.76], [-0.0, 2.77, 9.49], [-13.68, 11.06, 9.46], [0.0, 0.0, 12.29], [-13.68, 13.82, 12.29], [0.13, 2.92, 14.91], [-13.77, 11.07, 15.1], [-11.72, 16.1, 18.0], [1.49, 2.8, 17.84], [-0.0, 5.52, 6.74], [-1.96, 2.76, 6.76], [-3.91, 2.77, 9.49], [1.96, 5.53, 9.46], [0.0, 5.53, 12.29], [-1.95, 2.76, 12.29], [-0.02, 8.35, 14.99], [2.08, 5.71, 15.09], [0.23, 6.07, 17.91], [-1.48, 2.79, 17.47], [-7.1, 5.65, 33.54], [-2.29, 9.14, 32.22], [-4.91, 5.44, 30.95], [-7.14, 5.6, 28.23], [-2.32, 9.1, 26.94], [-4.93, 5.41, 25.65], [-7.22, 5.55, 23.04], [-2.41, 9.0, 21.78], [-5.6, 5.37, 20.01], [-10.23, 7.86, 33.54], [-5.42, 11.35, 32.22], [-8.03, 7.65, 30.95], [-10.27, 7.82, 28.23], [-5.45, 11.31, 26.94], [-8.06, 7.62, 25.65], [-10.25, 7.71, 23.11], [-5.55, 11.16, 21.92], [-7.92, 8.1, 19.98], [-6.71, 9.52, 33.54], [-5.81, 7.48, 32.22], [-4.51, 9.31, 30.95], [-6.75, 9.47, 28.23], [-5.84, 7.44, 26.94], [-4.54, 9.28, 25.65], [-6.9, 9.38, 23.14], [-5.99, 7.41, 21.77], [-4.62, 9.2, 20.59], [-13.36, 10.08, 33.54], [-8.54, 13.56, 32.22], [-11.16, 9.87, 30.95], [-13.4, 10.03, 28.23], [-8.58, 13.52, 26.94], [-11.19, 9.83, 25.65], [-13.42, 10.05, 22.92], [-8.53, 13.57, 21.68], [-11.07, 9.85, 20.42], [-9.84, 11.73, 33.54], [-8.94, 9.69, 32.22], [-7.64, 11.52, 30.95], [-9.88, 11.69, 28.23], [-8.97, 9.65, 26.94], [-7.67, 11.49, 25.65], [-9.85, 11.74, 22.92], [-9.03, 9.6, 21.85], [-7.3, 11.84, 20.2], [-0.85, 1.23, 33.54], [-11.67, 15.77, 32.22], [-14.29, 12.08, 30.95], [-0.89, 1.18, 28.23], [-11.71, 15.73, 26.94], [-14.32, 12.04, 25.65], [-0.94, 1.18, 22.92], [-11.71, 15.72, 21.59], [-14.26, 12.1, 20.25], [-12.97, 13.95, 33.54], [-12.06, 11.9, 32.22], [-10.77, 13.74, 30.95], [-13.0, 13.9, 28.23], [-12.1, 11.86, 26.94], [-10.8, 13.7, 25.65], [-12.96, 13.88, 22.98], [-12.07, 11.91, 21.62], [-10.72, 13.71, 20.1], [-3.98, 3.44, 33.54], [0.84, 6.93, 32.22], [-1.78, 3.23, 30.95], [-4.01, 3.39, 28.23], [0.8, 6.89, 26.94], [-1.81, 3.2, 25.65], [-4.07, 3.35, 22.94], [0.71, 6.83, 21.62], [-1.95, 3.18, 20.22], [-0.46, 5.1, 33.54], [0.45, 3.06, 32.22], [1.74, 4.89, 30.95], [-0.49, 5.05, 28.23], [0.41, 3.02, 26.94], [1.71, 4.85, 25.65], [-0.48, 5.0, 23.03], [0.39, 3.0, 21.67], [1.68, 4.77, 20.28], [-3.58, 7.31, 33.54], [-2.68, 5.27, 32.22], [-1.39, 7.1, 30.95], [-3.62, 7.26, 28.23], [-2.72, 5.23, 26.94], [-1.42, 7.07, 25.65], [-3.74, 7.03, 23.05], [-2.71, 5.13, 21.75], [-1.62, 6.98, 20.32]], "largest_force_eV_per_A": 0.069}, "run_times": ["structure search with the learned potential PET-MAD and D3 (150 atoms): 166 s on 16 vCPUs (AMD EPYC).", "r²SCAN+rVV10 relaxation of a slab in our DFT code, 3 runs (60 to 150 atoms): 168 to 3,201 s each on 16 vCPUs (Intel Xeon).", "r²SCAN+rVV10 single point of a slab in our DFT code, 3 runs (60 to 150 atoms): 93 to 1,022 s each on 16 vCPUs (Intel Xeon)."]}